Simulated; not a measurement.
{"formula": "TiTe2", "space_group": "R-3m", "property": "phonon-limited electrical resistivity", "method": {"name": "Harmonic phonons and their coupling to the electrons by linear response in r²SCAN, without spin–orbit coupling, and then the Boltzmann equation, whose result our own script scales to the converged plasma energy", "program": "dft", "known_error": "In our tests it gave 0.35 to 1.6 times the measured resistivities of 37 compounds, and typically 0.85 times."}, "notes": ["The mesh of phonons stands for a supercell 11 Å wide. The electrons' smearing of 0.4 eV, with which the phonons were calculated, can hide a weak charge-density wave. For the sums over the Fermi surface, the phonons and their coupling were interpolated onto a much denser mesh.", "The resistivity that is given without an axis is the inverse of the conductivity's mean over directions, the mean free path is a mean too, and the plasma energy a root mean square.", "In our tests on 20 superconductors, λ in r²SCAN was typically 1.5 times the value inferred from experiment."], "caution": "Some of these results are doubtful; see the notes after them.", "structure": {"cell": {"a": 3.766, "c": 20.709}, "sites": [["Ti", "3a", 0, 0, 0], ["Te", "6c", 0, 0, 0.2507]], "relaxed_in": "r²SCAN+rVV10", "starting_structure": "a calculated one from the Alexandria database"}, "values": {"resistivity_300K_microohm_cm": 91, "resistivity_by_axis_300K_microohm_cm": {"a": 62, "c": 900}, "resistivity_rise_300K_percent_per_K": 0.35, "resistivity_77K_microohm_cm": 16, "resistivity_of_8nm_wire_along_best_of_three_axes_300K_microohm_cm": 83, "current_weighted_mean_free_path_300K_nm": 4.2, "drude_lifetime_300K_fs": 9.0, "electronic_thermal_conductivity_by_wiedemann_franz_300K_W_per_m_K": 8.1, "plasma_energy_eV": 2.4, "plasma_energy_by_axis_eV": {"a": 3.0, "c": 0.6}, "root_mean_square_fermi_speed_1e6_m_per_s": 0.39, "states_of_both_spins_at_fermi_level_per_eV_per_atom": 0.45, "electron_phonon_coupling_lambda": 0.34, "transport_electron_phonon_coupling": 0.54, "phonon_energy_below_which_half_of_the_transport_coupling_lies_meV": 14, "phonon_energy_below_which_half_of_the_resistivity_at_77K_lies_meV": 14}, "measured": ["Measured on TiTe2 (P-3m1): resistivity 439 μΩ cm (single crystal, 295 K)."], "ground_state": {"method": "r²SCAN+rVV10", "program": "dft", "energy_above_hull_meV_per_atom": 12, "magnetic_order": "none"}, "notes_on_the_results": {"notes": ["A separate calculation in PBEsol, with spin–orbit coupling, gave 59 μΩ cm at 300 K, so either value may be well off.", "The values aren't for the structure given, but for the one to which it relaxes again in r²SCAN without dispersion forces, where its volume is 4.9% larger and its cell's proportions change by 3%.", "The density of states is averaged over much less than 0.1 eV, and a mean over that range differs from it.", "In μΩ cm, the resistivity is 1207 times the transport coupling, λ_tr, over the square of the plasma energy in eV, times 0.97 for how fully 300 K excites the phonons, and times 0.85 for the rest: the current favours the states that scatter least, and the bands change within kT of the Fermi level. The rise with temperature and the value at 77 K are by Ziman's formula, which at 77 K lay 10 to 80% above the full Boltzmann equation in our tests.", "The wire is a square one along a, the best of three directions at right angles, whose walls scatter every electron diffusely. Wires in other directions may differ: in our two tests on cubic metals, they gave up to 7% more in NiAl, and about twice as much in ReO₃.", "The mean free path isn't scaled to the converged plasma energy, and its convergence with the mesh for the Fermi surface wasn't checked. With an eighth of the points on the mesh for the Fermi surface, the resistivity comes out 3% lower, and changes by up to 3% along single directions, and the wire's differs by 2%. The density of states on the mesh for the Fermi surface is 4% above the converged one, so λ is probably about as much too high. The figure that is given for the states at the Fermi level is the converged one, and not the mesh's. The phonons' own mesh wasn't refined. At q = (0, 0, 1.5) and q = (0.5, 0, 0.5) in the reciprocal axes of the cell that is given, where a distortion would double the primitive cell, the phonons are merely interpolated, so an instability there could be missed.", "The remaining notes are on the crystal's structure and ground state.", "The crystal's relaxation began in space group C2/m with 3 atoms in the primitive cell, and ended within 0.03 Å of the higher symmetry of space group R-3m.", "The crystal lies 12 meV per atom above another structure of this formula, in space group P-3m1."]}, "run_times": {"this_property": ["r²SCAN single point (3 atoms, 108 k-points): 4 s on 4 vCPUs (Intel Xeon).", "r²SCAN relaxation (3 atoms, 500 k-points, 6 steps): 17 s on 4 vCPUs (Intel Xeon).", "r²SCAN relaxation (3 atoms, 2,916 k-points, 4 steps): 18 s on 16 vCPUs (Intel Xeon).", "r²SCAN DFPT electron–phonon coupling with its ground state, Boltzmann resistivity and Eliashberg equations (3 atoms, 432 k-points, 16-point q-mesh, 8,192-point fine k- and q-mesh): 19 min on 16 vCPUs (Intel Xeon).", "Together these used 5.3 vCPU-hours."]}}